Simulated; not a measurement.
{"formula": "CsNdZnTe3", "space_group": "Cmcm", "property": "infrared spectrum", "method": {"name": "r²SCAN+rVV10, from the harmonic vibrations at Γ and the Born charges, with the response to a field in r²SCAN", "program": "our DFT code", "known_error": "In our tests of r²SCAN on 200 measured infrared and Raman lines of 41 crystals, half of the frequencies were within 1.6% and nine in ten within 7%, soft ones worst, but no intensity was compared with a measurement; none of those tests used our PAW files with 4f in the core."}, "notes": ["By symmetry, the optical modes are 5Ag + 4B1g + B2g + 5B3g, seen in Raman spectra alone; 6B1u + 6B2u + 4B3u, seen in infrared spectra alone; and 2Au, seen in neither.", "Only a few kinds of bond are examined in naming a mode's motion, so it may also stretch others.", "The lines are at their harmonic, transverse frequencies. Stability away from Γ wasn't calculated. Intensities are areas, averaged over directions and for a mole of the formula as it's written. A relative one has the largest as 100, and is null where symmetry forbids the line. Brackets give the direction of the field that is absorbed. Only the main shares of the kinetic energy are given.", "The values leave out spin–orbit coupling.", "The remaining notes are on the crystal's structure and ground state.", "Nd is calculated as trivalent, with its 4f electrons held in the core, so their moment and levels are left out. Its PAW file is pslibrary's, regenerated with an added f projector that was set by agreement with VASP.", "The gap in r²SCAN+rVV10 is typically 20 to 30% too narrow, by our tests.", "With spin–orbit coupling a gap in r²SCAN+rVV10 is usually too narrow, so it needn't be nearer the real one than the gap without.", "The ground state's values with spin–orbit coupling are our DFT code's without it, plus the changes that VASP finds in r²SCAN, since our DFT code can't add it with our PAW files that hold 4f electrons in the core."], "caution": "The crystal's structure or ground state is in some doubt; see the notes after the results.", "values": {"infrared_active_lines": 16, "strongest_line_cm-1": 105, "its_intensity_km_per_mol": 247, "total_intensity_km_per_mol": 894, "highest_polar_longitudinal_frequency_cm-1": 193, "lines": [{"frequency_cm-1": 23, "symmetry": "B1u (∥ c)", "relative_intensity": 0, "raman_active": false, "kinetic_energy": "Te 41%, Nd 29%, Cs 29%"}, {"frequency_cm-1": 39, "symmetry": "Au", "relative_intensity": null, "raman_active": false, "kinetic_energy": "Te 53%, Nd 47%"}, {"frequency_cm-1": 42, "symmetry": "B1g", "relative_intensity": null, "raman_active": true, "kinetic_energy": "Cs 51%, Te 33%, Zn 16%"}, {"frequency_cm-1": 43, "symmetry": "Ag", "relative_intensity": null, "raman_active": true, "kinetic_energy": "Te 48%, Cs 31%, Zn 21%"}, {"frequency_cm-1": 44, "symmetry": "B3g", "relative_intensity": null, "raman_active": true, "kinetic_energy": "Cs 91%"}, {"frequency_cm-1": 55, "symmetry": "B3u (∥ a)", "relative_intensity": 0, "raman_active": false, "kinetic_energy": "Te 30%, Nd 30%, Cs 30%"}, {"frequency_cm-1": 58, "symmetry": "B1u (∥ c)", "relative_intensity": 4, "raman_active": false, "kinetic_energy": "Cs 52%, Te 28%, Nd 18%"}, {"frequency_cm-1": 59, "symmetry": "B3g", "relative_intensity": null, "raman_active": true, "kinetic_energy": "Te 69%, Zn 25%"}, {"frequency_cm-1": 60, "symmetry": "B2u (∥ b)", "relative_intensity": 0, "raman_active": false, "kinetic_energy": "Te 62%, Zn 19%, Nd 17%"}, {"frequency_cm-1": 60, "symmetry": "B3u (∥ a)", "relative_intensity": 1, "raman_active": false, "kinetic_energy": "Cs 51%, Te 25%, Zn 24%"}, {"frequency_cm-1": 61, "symmetry": "B1g", "relative_intensity": null, "raman_active": true, "kinetic_energy": "Cs 45%, Zn 28%, Te 27%"}, {"frequency_cm-1": 64, "symmetry": "B1u (∥ c)", "relative_intensity": 18, "raman_active": false, "kinetic_energy": "Te 53%, Nd 36%"}, {"frequency_cm-1": 66, "symmetry": "Ag", "relative_intensity": null, "raman_active": true, "kinetic_energy": "Cs 64%, Te 27%"}, {"frequency_cm-1": 70, "symmetry": "B2u (∥ b)", "relative_intensity": 14, "raman_active": false, "kinetic_energy": "Cs 79%"}, {"frequency_cm-1": 93, "symmetry": "B2g", "relative_intensity": null, "raman_active": true, "kinetic_energy": "Te 100%"}, {"frequency_cm-1": 96, "symmetry": "B1g", "relative_intensity": null, "raman_active": true, "kinetic_energy": "Te 97%"}, {"frequency_cm-1": 99, "symmetry": "B2u (∥ b)", "relative_intensity": 0, "raman_active": false, "kinetic_energy": "Nd 52%, Te 31%, Zn 17%"}, {"frequency_cm-1": 104, "symmetry": "Au", "relative_intensity": null, "raman_active": false, "kinetic_energy": "Nd 53%, Te 47%"}, {"frequency_cm-1": 105, "symmetry": "B3u (∥ a)", "relative_intensity": 100, "raman_active": false, "kinetic_energy": "Te 50%, Nd 49%"}, {"frequency_cm-1": 108, "symmetry": "B1g", "relative_intensity": null, "raman_active": true, "kinetic_energy": "Zn 56%, Te 44%", "motion": "stretches Zn–Te"}, {"frequency_cm-1": 108, "symmetry": "B3g", "relative_intensity": null, "raman_active": true, "kinetic_energy": "Te 95%"}, {"frequency_cm-1": 110, "symmetry": "B3u (∥ a)", "relative_intensity": 51, "raman_active": false, "kinetic_energy": "Zn 57%, Te 42%", "motion": "stretches Zn–Te"}, {"frequency_cm-1": 114, "symmetry": "Ag", "relative_intensity": null, "raman_active": true, "kinetic_energy": "Te 95%"}, {"frequency_cm-1": 119, "symmetry": "Ag", "relative_intensity": null, "raman_active": true, "kinetic_energy": "Te 96%"}, {"frequency_cm-1": 120, "symmetry": "B2u (∥ b)", "relative_intensity": 1, "raman_active": false, "kinetic_energy": "Te 75%, Nd 20%"}, {"frequency_cm-1": 126, "symmetry": "B1u (∥ c)", "relative_intensity": 72, "raman_active": false, "kinetic_energy": "Nd 49%, Te 36%"}, {"frequency_cm-1": 138, "symmetry": "B3g", "relative_intensity": null, "raman_active": true, "kinetic_energy": "Te 99%"}, {"frequency_cm-1": 143, "symmetry": "B1u (∥ c)", "relative_intensity": 56, "raman_active": false, "kinetic_energy": "Te 62%, Nd 37%"}, {"frequency_cm-1": 148, "symmetry": "B2u (∥ b)", "relative_intensity": 11, "raman_active": false, "kinetic_energy": "Nd 65%, Te 34%"}, {"frequency_cm-1": 158, "symmetry": "Ag", "relative_intensity": null, "raman_active": true, "kinetic_energy": "Zn 66%, Te 34%", "motion": "stretches Zn–Te"}, {"frequency_cm-1": 179, "symmetry": "B2u (∥ b)", "relative_intensity": 16, "raman_active": false, "kinetic_energy": "Zn 51%, Te 30%, Nd 19%", "motion": "stretches Zn–Te"}, {"frequency_cm-1": 184, "symmetry": "B3g", "relative_intensity": null, "raman_active": true, "kinetic_energy": "Zn 72%, Te 27%", "motion": "stretches Zn–Te"}, {"frequency_cm-1": 185, "symmetry": "B1u (∥ c)", "relative_intensity": 16, "raman_active": false, "kinetic_energy": "Zn 63%, Te 27%", "motion": "stretches Zn–Te"}]}, "structure": {"cell": {"a": 4.471, "b": 16.694, "c": 11.918}, "sites": [["Cs", "4c", 0, 0.2574, 0.25], ["Nd", "4a", 0, 0, 0], ["Zn", "4c", 0, 0.5407, 0.25], ["Te", "4c", 0, 0.9418, 0.25], ["Te", "8f", 0, 0.3736, 0.5635]], "relaxed_in": "r²SCAN+rVV10", "starting_structure": "a measured one from the Crystallography Open Database"}, "ground_state": {"method": "r²SCAN+rVV10", "program": "our DFT code", "energy_above_hull_meV_per_atom": 0, "magnetic_order_without_4f_moments": "none"}, "notes_on_the_results": {"notes": ["The Born charges, as means over directions and each element's atoms, are 1.42 for Cs, 3.79 for Nd, 1.56 for Zn and −2.26 for Te. A line's dipole needn't follow from the mean Born charges, since their principal values run from 1.10 to 1.90 for Cs, from 1.59 to 5.08 for Nd, from 0.75 to 2.03 for Zn and from −3.50 to −1.14 for Te.", "The remaining notes are on the crystal's structure and ground state.", "The ground state's band edges weren't searched for again with spin–orbit coupling, so its gap with that may be too wide."]}, "run_times": {"this_property": ["Our DFT code, r²SCAN+rVV10 finite-difference Γ-point phonons with their ground state (12 atoms, 48 k-points): 4.1 min on 16 vCPUs (AMD EPYC).", "Our DFT code, r²SCAN DFPT permittivity and Born charges with their ground state (12 atoms, 48 k-points, 256-point k-mesh for the field's response in a reduced basis): 4.5 min on 16 vCPUs (AMD EPYC).", "Together these used 2.3 vCPU-hours."]}}